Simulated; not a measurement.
{"formula": "Y2ZrRh2", "space_group": "Immm", "property": "relaxed structure and formation energy", "method": {"name": "r²SCAN", "program": "dft", "known_error": "On alloys and other crystals with few anions or none in our tests, it missed measured formation enthalpies by 0.05 eV per atom and volumes by 1.5% on average. Its competing phases and elements may have used any of our builds. Put on one zero, their energies agreed within 0.13 meV per atom in nine of ten, but about one magnetic run in fifty ended in another state."}, "notes": ["A learned potential took the relaxation's first steps, and DFT finished it. No distortion of lower symmetry was looked for, except any that an order of spins or orbitals brings, so the crystal may be unstable against one.", "The hull is built from a list of measured and predicted phases of these elements, in the same method. Most of those were relaxed by a learned potential and then loosely by DFT, which in a few left the potential's cell as it was.", "In our tests the cohesive energies of 22 transition metals missed by 0.4 eV per atom on average, and a compound carries its elements' errors in proportion.", "The states at the Fermi level are averaged over about 0.1 eV.", "The formation energy is relative to hcp Y (ferromagnetic in r²SCAN, unlike the real metal; the moments lower that metal by about 40 meV per Y atom), ω-Zr (lower in r²SCAN than its usual form) and fcc Rh.", "Our list of phases has no other structure of this formula, so none was compared."], "values": {"formation_energy_eV_per_atom": -0.721, "energy_above_hull_meV_per_atom": 37, "cohesive_energy_eV_per_atom": 5.68, "band_gap_eV": 0.0, "states_at_fermi_level_per_eV_per_atom": 0.87, "unenhanced_sommerfeld_coefficient_mJ_per_K2_per_mol_of_atoms": 2.05, "density_g_per_cm3": 7.12, "volume_Å3_per_atom": 22.15, "magnetic_order": "none", "dimensions_of_bonding": 3, "is_polar": false, "nearest_neighbours_Å": {"Zr–Rh": 2.61, "Y–Rh": 3.01}, "neighbours": {"Y": "6 Rh (4 at 3.01 and 2 at 3.25 Å), 4 Zr (2 at 3.40 and 2 at 3.56 Å) and 5 Y (1 at 3.64 and 4 at 3.76 Å)", "Zr": "4 Rh at 2.61 Å and 8 Y (4 at 3.40 and 4 at 3.56 Å)", "Rh": "2 Zr at 2.61 Å, 1 Rh at 2.70 Å and 6 Y (4 at 3.01 and 2 at 3.25 Å)"}, "shortest_distances_of_other_pairs_Å": {"Zr–Zr": 3.95}, "lowest_mixture_of_other_formulas": [{"formula": "Y5Rh3", "space_group": "P4/ncc", "share_of_atoms": 0.533, "formation_energy_eV_per_atom": -0.737, "structure_is_by_analogy": true}, {"formula": "ZrRh", "space_group": "Pnma", "share_of_atoms": 0.267, "formation_energy_eV_per_atom": -0.871, "structure_is_from": "the Materials Project"}, {"formula": "YZrRh", "space_group": "Pnma", "share_of_atoms": 0.2, "formation_energy_eV_per_atom": -0.665, "structure_is_by_analogy": true}], "energy_above_that_mixture_meV_per_atom": 37}, "structure": {"cell": {"a": 3.953, "b": 6.109, "c": 9.172}, "sites": [["Y", "4i", 0, 0, 0.3016], ["Zr", "2b", 0, 0.5, 0.5], ["Rh", "4g", 0, 0.2787, 0]], "relaxed_in": "r²SCAN", "before_relaxation": {"source": "a calculated one from the Alexandria database", "space_group": "Immm", "cell": {"a": 4.081, "b": 6.029, "c": 9.101}, "sites": [["Y", "4i", 0, 0, 0.2999], ["Zr", "2b", 0, 0.5, 0.5], ["Rh", "4g", 0, 0.2759, 0]]}}, "notes_on_the_results": {"notes": ["No lower state came from starting with parallel or opposed spins."]}, "run_times": {"relaxation_and_ground_state": ["The learned potential PET-MAD, first guess at the structure, which DFT may not use (5 atoms): 14 s on 4 vCPUs (AMD EPYC).", "r²SCAN single point, 15 runs: from 7 s (5 atoms, 288 k-points, light settings) to 22 s (5 atoms, 288 k-points, spin-polarised, light settings) on 4 vCPUs (AMD EPYC), summing to 3.1 min.", "r²SCAN single point, 3 runs (10 atoms, spin-polarised, light settings): from 7 s (144 k-points) to 9 s (192 k-points) on 16 vCPUs (AMD EPYC), summing to 24 s.", "r²SCAN relaxation (5 atoms, 432 k-points, 8 steps): 21 s on 4 vCPUs (AMD EPYC).", "r²SCAN single point with band energies (5 atoms, 576 k-points, bands at 323 k-points): 8 s on 16 vCPUs (AMD EPYC).", "Together these used 23 vCPU-minutes."]}}